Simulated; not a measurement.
{"series": "Ions by the loss of F from AlF₃₋ₙBrₙ, in the gas", "what_changes": "the number of F ligands that Br replaces, n", "about": "These values are gathered from the members' own records, and the series may have further members that aren't given here. A pair of members is compared in the methods that have both. The methods disagree on it if two put it in opposite orders, each by more than any stated margin, and it's otherwise too close to tell if one is within that margin. Signs are counted likewise. A percentage is null where the mean size is within the margin. Agreement between methods doesn't show that they're right.", "quantities": [{"quantity": "the threshold at 0 K of dissociative attachment, with the electron on what is lost, in eV", "methods_and_checks": ["A threshold is the least energy that an electron has to bring for the parts at rest, with no barrier or resonance calculated, and a negative one means that the step gives out energy. Single points in PySCF, in a triple-zeta basis with diffuse functions (quadruple zeta for CCSD(T)), on ωB97X-D3(BJ) structures, with a shared spin–orbit shift and, unless the value is vertical, zero-point energy. A member may never have been made. Each ion has the lowest form that any start reached. Other isomers weren't searched for, and may lie lower. Thresholds of attachment aren't checked against measurements."], "members": [{"member": "e⁻ + AlF3 → AlF2 + F⁻", "ωB97M-V": 3.31, "PBE0-D3(BJ)": 3.14, "r²SCAN-D4": 3.2, "B2GP-PLYP-D3(BJ)": 3.23, "CCSD(T)": 3.35}, {"member": "e⁻ + AlF2Br → AlFBr + F⁻", "ωB97M-V": 3.26, "PBE0-D3(BJ)": 3.08, "r²SCAN-D4": 3.15, "B2GP-PLYP-D3(BJ)": 3.18, "CCSD(T)": 3.31}, {"member": "e⁻ + AlFBr2 → AlBr2 + F⁻", "ωB97M-V": 3.21, "PBE0-D3(BJ)": 3.03, "r²SCAN-D4": 3.1, "B2GP-PLYP-D3(BJ)": 3.12, "CCSD(T)": 3.26}], "agreement": {"margin": 0.05, "all methods": {"on_each_member's_sign": {"agree": 3, "disagree": 0}, "on_each_pair's_order": {"agree": 1, "disagree": 0, "too_close_to_tell": 2}}, "PBE0-D3(BJ) against ωB97M-V": {"on_each_member's_sign": {"agree": 3, "disagree": 0}, "on_each_pair's_order": {"agree": 1, "disagree": 0, "too_close_to_tell": 2}, "mean_difference": -0.177, "mean_absolute_difference_as_percent_of_the_mean_size": 5.4, "mean_absolute_difference_in_changes_between_members_as_percent_of_their_mean_size": 10.0}, "r²SCAN-D4 against ωB97M-V": {"on_each_member's_sign": {"agree": 3, "disagree": 0}, "on_each_pair's_order": {"agree": 1, "disagree": 0, "too_close_to_tell": 2}, "mean_difference": -0.11, "mean_absolute_difference_as_percent_of_the_mean_size": 3.4, "mean_absolute_difference_in_changes_between_members_as_percent_of_their_mean_size": 0.0}, "B2GP-PLYP-D3(BJ) against ωB97M-V": {"on_each_member's_sign": {"agree": 3, "disagree": 0}, "on_each_pair's_order": {"agree": 1, "disagree": 0, "too_close_to_tell": 2}, "mean_difference": -0.0833, "mean_absolute_difference_as_percent_of_the_mean_size": 2.6, "mean_absolute_difference_in_changes_between_members_as_percent_of_their_mean_size": 10.0}, "CCSD(T) against ωB97M-V": {"on_each_member's_sign": {"agree": 3, "disagree": 0}, "on_each_pair's_order": {"agree": 1, "disagree": 0, "too_close_to_tell": 2}, "mean_difference": 0.0467, "mean_absolute_difference_as_percent_of_the_mean_size": 1.4, "mean_absolute_difference_in_changes_between_members_as_percent_of_their_mean_size": 10.0}}}, {"quantity": "the threshold at 0 K of dissociative ionisation, in eV", "methods_and_checks": ["A threshold is the least energy that an electron has to bring for the parts at rest, with no barrier or resonance calculated, and a negative one means that the step gives out energy. Single points in PySCF, in a triple-zeta basis with diffuse functions (quadruple zeta for CCSD(T)), on ωB97X-D3(BJ) structures, with a shared spin–orbit shift and, unless the value is vertical, zero-point energy. A member may never have been made. Each ion has the lowest form that any start reached. Other isomers weren't searched for, and may lie lower. The check that follows covers only the members that are marked as within it. On 16 measured thresholds of dissociative ionisation (of halomethanes, three hydrides and three carbonyls), ωB97M-V is off by a mean of 0.25 eV (2.1%), which passes the limit of 3% that was set beforehand, as do its trends."], "members": [{"member": "e⁻ + AlF3 → AlF2⁺ + F + 2 e⁻", "ωB97M-V": 15.22, "PBE0-D3(BJ)": 15.16, "r²SCAN-D4": 15.29, "B2GP-PLYP-D3(BJ)": 15.25, "CCSD(T)": 15.32}, {"member": "e⁻ + AlF2Br → AlFBr⁺ + F + 2 e⁻", "ωB97M-V": 14.54, "PBE0-D3(BJ)": 14.45, "r²SCAN-D4": 14.61, "B2GP-PLYP-D3(BJ)": 14.55, "CCSD(T)": 14.66}, {"member": "e⁻ + AlFBr2 → AlBr2⁺ + F + 2 e⁻", "ωB97M-V": 14.03, "PBE0-D3(BJ)": 13.9, "r²SCAN-D4": 14.07, "B2GP-PLYP-D3(BJ)": 14.0, "CCSD(T)": 14.15}], "agreement": {"margin": 0.05, "all methods": {"on_each_member's_sign": {"agree": 3, "disagree": 0}, "on_each_pair's_order": {"agree": 3, "disagree": 0}}, "PBE0-D3(BJ) against ωB97M-V": {"on_each_member's_sign": {"agree": 3, "disagree": 0}, "on_each_pair's_order": {"agree": 3, "disagree": 0}, "mean_difference": -0.0933, "mean_absolute_difference_as_percent_of_the_mean_size": 0.6, "mean_absolute_difference_in_changes_between_members_as_percent_of_their_mean_size": 5.9}, "r²SCAN-D4 against ωB97M-V": {"on_each_member's_sign": {"agree": 3, "disagree": 0}, "on_each_pair's_order": {"agree": 3, "disagree": 0}, "mean_difference": 0.06, "mean_absolute_difference_as_percent_of_the_mean_size": 0.4, "mean_absolute_difference_in_changes_between_members_as_percent_of_their_mean_size": 2.5}, "B2GP-PLYP-D3(BJ) against ωB97M-V": {"on_each_member's_sign": {"agree": 3, "disagree": 0}, "on_each_pair's_order": {"agree": 3, "disagree": 0}, "mean_difference": 0.00333, "mean_absolute_difference_as_percent_of_the_mean_size": 0.2, "mean_absolute_difference_in_changes_between_members_as_percent_of_their_mean_size": 5.0}, "CCSD(T) against ωB97M-V": {"on_each_member's_sign": {"agree": 3, "disagree": 0}, "on_each_pair's_order": {"agree": 3, "disagree": 0}, "mean_difference": 0.113, "mean_absolute_difference_as_percent_of_the_mean_size": 0.8, "mean_absolute_difference_in_changes_between_members_as_percent_of_their_mean_size": 1.7}}}, {"quantity": "the threshold at 0 K of dissociative attachment, with the electron on what remains, in eV", "methods_and_checks": ["A threshold is the least energy that an electron has to bring for the parts at rest, with no barrier or resonance calculated, and a negative one means that the step gives out energy. Single points in PySCF, in a triple-zeta basis with diffuse functions (quadruple zeta for CCSD(T)), on ωB97X-D3(BJ) structures, with a shared spin–orbit shift and, unless the value is vertical, zero-point energy. A member may never have been made. Each ion has the lowest form that any start reached. Other isomers weren't searched for, and may lie lower. Thresholds of attachment aren't checked against measurements."], "members": [{"member": "e⁻ + AlF3 → AlF2⁻ + F", "ωB97M-V": 4.56, "PBE0-D3(BJ)": 4.46, "r²SCAN-D4": 4.71, "B2GP-PLYP-D3(BJ)": 4.7, "CCSD(T)": 4.69}, {"member": "e⁻ + AlF2Br → AlFBr⁻ + F", "ωB97M-V": 4.21, "PBE0-D3(BJ)": 4.12, "r²SCAN-D4": 4.38, "B2GP-PLYP-D3(BJ)": 4.34, "CCSD(T)": 4.35}, {"member": "e⁻ + AlFBr2 → AlBr2⁻ + F", "ωB97M-V": 3.96, "PBE0-D3(BJ)": 3.87, "r²SCAN-D4": 4.15, "B2GP-PLYP-D3(BJ)": 4.07, "CCSD(T)": 4.1}], "agreement": {"margin": 0.05, "all methods": {"on_each_member's_sign": {"agree": 3, "disagree": 0}, "on_each_pair's_order": {"agree": 3, "disagree": 0}}, "PBE0-D3(BJ) against ωB97M-V": {"on_each_member's_sign": {"agree": 3, "disagree": 0}, "on_each_pair's_order": {"agree": 3, "disagree": 0}, "mean_difference": -0.0933, "mean_absolute_difference_as_percent_of_the_mean_size": 2.2, "mean_absolute_difference_in_changes_between_members_as_percent_of_their_mean_size": 1.7}, "r²SCAN-D4 against ωB97M-V": {"on_each_member's_sign": {"agree": 3, "disagree": 0}, "on_each_pair's_order": {"agree": 3, "disagree": 0}, "mean_difference": 0.17, "mean_absolute_difference_as_percent_of_the_mean_size": 4.0, "mean_absolute_difference_in_changes_between_members_as_percent_of_their_mean_size": 6.7}, "B2GP-PLYP-D3(BJ) against ωB97M-V": {"on_each_member's_sign": {"agree": 3, "disagree": 0}, "on_each_pair's_order": {"agree": 3, "disagree": 0}, "mean_difference": 0.127, "mean_absolute_difference_as_percent_of_the_mean_size": 3.0, "mean_absolute_difference_in_changes_between_members_as_percent_of_their_mean_size": 5.0}, "CCSD(T) against ωB97M-V": {"on_each_member's_sign": {"agree": 3, "disagree": 0}, "on_each_pair's_order": {"agree": 3, "disagree": 0}, "mean_difference": 0.137, "mean_absolute_difference_as_percent_of_the_mean_size": 3.2, "mean_absolute_difference_in_changes_between_members_as_percent_of_their_mean_size": 1.7}}}]}